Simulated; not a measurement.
{"formula": "SrCu2O4", "space_group": "I4_1/a", "property": "point defect", "of": {"defect": "interstitial O"}, "method": {"name": "r²SCAN supercell at one k-point, searched from several starting structures in PBEsol, corrected for its size, and set against HSE06's band edges", "program": "VASP 6.6.1, with our DFT code for the band edges and the permittivity, and pydefect 0.10.1 for the correction"}, "notes": ["Charges from 0 to −2 were calculated, in a supercell of 70 atoms whose images lie 9.5 Å apart. There, at one mean-value k-point, away from Γ, VASP relaxed eight defect structures with PBEsol, and then, with r²SCAN, the best at each charge that the defect held. A relaxation stops, often at its first step in the second functional, once it is predicted to gain under 4 meV more in the first or 8 meV in the second, and that gain is counted. One that runs out of steps may have up to 50 meV left. The size correction (after Kumagai and Oba) uses a static permittivity of 9.6 to 14.7 by axis.", "Only its likeliest places were calculated, so a lower one may have been missed. Only the nearest neighbours are listed, so longer bonds may be left out.", "The remaining notes are on the crystal's structure and ground state.", "In our tests on oxides and fluorides of Cu or Ag that is beyond divalent, the gap in r²SCAN was typically 45 to 65% narrower than HSE06's, which may itself be too wide."], "values": {"host_band_gap_eV": 2.31, "stable_charges": [0], "further_charges_may_be_stable": true, "transition_levels": [], "formation_energy_with_fermi_level_at_valence_band_top_eV": {"0": 2.44}, "formation_energy_with_fermi_level_in_mid_gap_eV": 2.44, "growth_for_these_energies": {"chemical_potentials_from_elements_at_0_K_eV": {"O": -0.97}, "in_equilibrium_with": ["solid CuO from the Materials Project", "solid SrCuO₂ from the Materials Project"]}}, "structure": {"origin_choice": 2, "cell": {"a": 5.954, "c": 9.464}, "sites": [["Sr", "4a", 0, 0.25, 0.125], ["Cu", "8d", 0, 0, 0.5], ["O", "16f", 0.1426, 0.0103, 0.3283]], "relaxed_in": "r²SCAN", "starting_structure": "a calculated one, made by putting other elements into a structure from the Materials Project or the Crystallography Open Database and relaxing it with the learned potential PET-OMat"}, "ground_state": {"method": "r²SCAN", "program": "our DFT code", "energy_above_hull_meV_per_atom": 0, "magnetic_order": "none"}, "notes_on_the_results": {"notes": ["Aligned by the mean electrostatic potential, HSE06's valence-band top lies 1.01 eV below r²SCAN's, and its conduction-band bottom 0.33 eV above r²SCAN's, whose gap is 0.97 eV with the supercell's settings. Unless it is said below, a deep level stays put while those edges move, so its depth changes by that edge's shift.", "The defect is neutral at every Fermi level, with no level in the gap.", "At a charge of 0, it has 1 O at 1.39 Å, and one O atom has moved 0.8 Å away from it.", "By these energies the crystal can't form from O₂ at 1000 K and 1 bar (−1.10 eV for O), so the growth that needs the least of that gas is taken, whether or not it is the best. From its element at 0 K, whatever else that would form, it costs 0.97 eV less.", "No run was made at a positive charge, since the search stops where PBEsol shows no level of the defect's own for more holes, so such a state isn't ruled out."], "on_the_method": {"known_error": "This sort of defect wasn't checked systematically, but donors' levels deeper than 0.1 eV were 0.4 eV from measured ones on average, and anion vacancies' 0.6 eV; formation energies were 0.5 eV off for Schottky and Frenkel pairs, nearly all in halides, and a like calculation of neutral oxygen vacancies was 0.8 eV off."}}, "run_times": {"this_property": ["Our DFT code, r²SCAN single point (14 atoms, 4×4×4 k-mesh): 5 s on 4 vCPUs (Intel Xeon 6975P-C).", "Our DFT code, HSE06 single point with band energies (14 atoms, 5×5×5 k-mesh, bands at 1 k-point): 53 s on 16 vCPUs (Intel Xeon).", "Our DFT code, r²SCAN single point with band energies (14 atoms, 5×5×5 k-mesh, bands at 4 k-points): 5 s on 4 vCPUs (AMD EPYC).", "Our DFT code, r²SCAN DFPT Γ-point phonons, permittivity and Born charges with their ground state (14 atoms, 128 k-points, further k-points of its own for the field's response): 48 s on 16 vCPUs (Intel Xeon).", "pydefect, finite-size charge corrections, 3 runs: 2 s each on 4 vCPUs (AMD EPYC), summing to 6 s.", "Its runs, timed or not, include those on the perfect crystal, and any on an element, but not those behind its hull of competing phases."]}}